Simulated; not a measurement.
{"formula": "MoTe2", "space_group": "P6_3/mmc", "property": "large polarons", "method": {"name": "r²SCAN+rVV10, by Fröhlich's model and Feynman's solution of it, from the band masses, the Born charges and the vibrations at Γ, with the response to a field in r²SCAN", "program": "dft", "known_error": "In our tests on six simple semiconductors and halides, the electrons' coupling lay within 20% of the value that follows from measurements in five (listed by Devreese, arXiv:cond-mat/0004497) and was half of it in CuCl (whose measured phonon we took from memory), and holes, edges of d or f bands and compounds of Pb, Bi or Po weren't tested."}, "notes": ["Spin–orbit coupling is left out. Where the edge is made of the p, d or f levels of Te, it can change a mass severalfold, and the other values change with the mass.", "Masses are in electron masses, at the polar phonons' energy from each band edge, and α is the Fröhlich coupling. The model leaves out short-range forces, which can trap a carrier whatever its α.", "Here k is in the reciprocal vectors of the cell that is given.", "The remaining notes are on the crystal's structure and ground state.", "Without spin–orbit coupling, a narrow gap in r²SCAN+rVV10 of a compound of Sb, Te, Hg or Tl can be too wide as well as too narrow."], "caution": "Some of these results are doubtful; see the notes after them.", "structure": {"cell": {"a": 3.542, "c": 14.18}, "sites": [["Mo", "2c", "1/3", "2/3", 0.25], ["Te", "4f", "1/3", "2/3", 0.6234]], "relaxed_in": "r²SCAN+rVV10", "starting_structure": "a measured one from the Crystallography Open Database"}, "values": {"electron_frohlich_coupling": 0.064, "electron_polaron_binding_meV": 2.0, "electron_polaron_mass_m_e": 0.53, "hole_frohlich_coupling": 0.102, "hole_polaron_binding_meV": 3.2, "hole_polaron_mass_m_e": 1.4, "mean_longitudinal_polar_phonon_meV": 31}, "ground_state": {"method": "r²SCAN+rVV10", "program": "dft", "energy_above_hull_meV_per_atom": 0, "magnetic_order": "none"}, "notes_on_the_results": {"notes": ["ε∞ is 15.46 and ε₀ is 16.6, and 1/ε∞ − 1/ε₀, as a mean over directions, is 0.00418. The longitudinal polar modes that screen most lie between 30 and 36 meV.", "Electrons, at a point near k = (0.2, 0.2, 0): the conductivity mass is 0.53, and α uses ⟨√m⟩² = 0.54. Summed over the polar modes, α is 0.06, and with a mean phonon of 31 meV the length √(ħ/2mω) is 15.1 Å. The polaron is bound by 2.0 meV, and its mass is 0.53. Another valley, 0.14 eV further from the gap, is left out.", "Holes, at Γ: the conductivity mass is 1.4, and α uses ⟨√m⟩² = 1.4. Summed over the polar modes, α is 0.10, and with a mean phonon of 31 meV the length √(ħ/2mω) is 9.4 Å. The polaron is bound by 3.2 meV, and its mass is 1.4. Another valley, 0.07 eV further from the gap, is left out.", "With so narrow a calculated gap, ε∞ and a light band's mass can be far off, and the polarons' values with them."]}, "run_times": {"this_property": ["r²SCAN+rVV10 finite-difference Γ-point phonons with their ground state (6 atoms, 243 k-points): 66 s on 16 vCPUs (AMD EPYC).", "r²SCAN DFPT permittivity and Born charges with their ground state (6 atoms, 243 k-points, 400-point k-mesh for the field's response in a reduced basis): 2.0 min on 16 vCPUs (AMD EPYC).", "r²SCAN+rVV10 single point with band energies, 5 runs (6 atoms, 243 k-points): from 4 s (bands at 3 k-points) to 18 s (bands at 99 k-points) on 4 vCPUs, summing to 48 s.", "Together these used 53 vCPU-minutes."]}}